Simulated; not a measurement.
{"formula": "NiGa2O4", "space_group": "Cm", "property": "relaxed structure and formation energy", "method": {"name": "r²SCAN+U (U = 2.4 eV on Ni)", "program": "dft", "known_error": "On oxides and halides with a U in our tests, it missed measured formation enthalpies by 0.03 eV per atom and volumes by 1% on average. Its competing phases and elements may have used any of our builds. Put on one zero, their energies agreed within 0.13 meV per atom in nine of ten, but about one magnetic run in fifty ended in another state."}, "notes": ["A learned potential took the relaxation's first steps, and DFT finished it. No distortion of lower symmetry was looked for, except any that an order of spins or orbitals brings, so the crystal may be unstable against one.", "The hull is built from a list of measured and predicted phases of these elements, in the same method. Most of those were relaxed by a learned potential and then loosely by DFT, which in a few left the potential's cell as it was.", "The energies of the metals with a U, and of O₂, F₂ and Cl₂, each have a shift that is fitted to measured formation enthalpies.", "A label such as Ni1 counts that element's sites, in the structure's order.", "The formation energy is relative to Ni's fitted energy, α-Ga and O₂'s fitted energy.", "The relaxed crystal is itself among the listed phases, one from the Materials Project.", "Its gap is called direct or indirect in the zone of the magnetic cell, which is twice as large as the crystal's primitive cell and folds its bands.", "In our tests on oxides of divalent Mn or Ni, the gap in r²SCAN with a U was mostly too narrow, by up to 1.8 eV.", "r²SCAN+U can choose the wrong magnetic order, or give one to a crystal that really has none."], "caution": "Some of these results are doubtful; see the notes after them.", "structure": {"cell": {"a": 10.109, "b": 5.899, "c": 19.317, "beta": 99.97}, "sites": [["Ni", "2a", 0, 0, 0], ["Ni", "2a", 0.0351, 0, 0.594], ["Ni", "2a", 0.1235, 0, 0.8752], ["Ni", "2a", 0.2469, 0, 0.7504], ["Ni", "2a", 0.5042, 0, 0.4985], ["Ni", "2a", 0.6295, 0, 0.374], ["Ni", "2a", 0.7531, 0, 0.2491], ["Ni", "2a", 0.8766, 0, 0.1246], ["Ga", "2a", 0.2264, 0, 0.1579], ["Ga", "2a", 0.2796, 0, 0.34], ["Ga", "2a", 0.3777, 0, 0.6216], ["Ga", "2a", 0.4732, 0, 0.9081], ["Ga", "2a", 0.5265, 0, 0.0917], ["Ga", "2a", 0.7248, 0, 0.6546], ["Ga", "2a", 0.7737, 0, 0.8436], ["Ga", "2a", 0.98, 0, 0.4077], ["Ga", "4b", 0.0031, 0.2499, 0.2494], ["Ga", "4b", 0.2499, 0.2499, 0.0002], ["Ga", "4b", 0.2561, 0.2492, 0.4979], ["Ga", "4b", 0.4987, 0.2523, 0.7511], ["O", "2a", 0.0543, 0, 0.6977], ["O", "2a", 0.0605, 0, 0.1902], ["O", "2a", 0.1913, 0, 0.0583], ["O", "2a", 0.2054, 0, 0.5564], ["O", "2a", 0.3076, 0, 0.9407], ["O", "2a", 0.3145, 0, 0.438], ["O", "2a", 0.4396, 0, 0.8079], ["O", "2a", 0.4456, 0, 0.3075], ["O", "2a", 0.5556, 0, 0.6885], ["O", "2a", 0.5617, 0, 0.1905], ["O", "2a", 0.692, 0, 0.0587], ["O", "2a", 0.6945, 0, 0.5568], ["O", "2a", 0.8086, 0, 0.9423], ["O", "2a", 0.8144, 0, 0.4405], ["O", "2a", 0.9368, 0, 0.8099], ["O", "2a", 0.9445, 0, 0.3079], ["O", "4b", 0.0716, 0.2435, 0.9405], ["O", "4b", 0.0775, 0.2571, 0.4397], ["O", "4b", 0.1769, 0.2446, 0.81], ["O", "4b", 0.1812, 0.257, 0.3079], ["O", "4b", 0.3203, 0.2348, 0.6875], ["O", "4b", 0.3248, 0.2566, 0.19], ["O", "4b", 0.4286, 0.2321, 0.5604], ["O", "4b", 0.4282, 0.2563, 0.0588]], "relaxed_in": "r²SCAN+U (U = 2.4 eV on Ni)", "before_relaxation": {"source": "a calculated one from the Alexandria database", "space_group": "Cm", "cell": {"a": 10.218, "b": 5.972, "c": 19.549, "beta": 99.97}, "sites": [["Ni", "2a", 0, 0, 0], ["Ni", "2a", 0.0327, 0, 0.594], ["Ni", "2a", 0.124, 0, 0.8753], ["Ni", "2a", 0.2474, 0, 0.7506], ["Ni", "2a", 0.503, 0, 0.4984], ["Ni", "2a", 0.6284, 0, 0.374], ["Ni", "2a", 0.7523, 0, 0.2492], ["Ni", "2a", 0.8763, 0, 0.1246], ["Ga", "2a", 0.2264, 0, 0.158], ["Ga", "2a", 0.2781, 0, 0.3398], ["Ga", "2a", 0.3768, 0, 0.6214], ["Ga", "2a", 0.4741, 0, 0.9084], ["Ga", "2a", 0.5258, 0, 0.0916], ["Ga", "2a", 0.7249, 0, 0.6546], ["Ga", "2a", 0.7738, 0, 0.8436], ["Ga", "2a", 0.9792, 0, 0.4077], ["Ga", "4b", 0.0023, 0.25, 0.2493], ["Ga", "4b", 0.25, 0.2499, 0.0003], ["Ga", "4b", 0.2549, 0.2487, 0.4979], ["Ga", "4b", 0.4993, 0.2526, 0.7514], ["O", "2a", 0.0553, 0, 0.6978], ["O", "2a", 0.0598, 0, 0.19], ["O", "2a", 0.1907, 0, 0.0583], ["O", "2a", 0.2033, 0, 0.5566], ["O", "2a", 0.3077, 0, 0.9405], ["O", "2a", 0.3136, 0, 0.4379], ["O", "2a", 0.4395, 0, 0.8079], ["O", "2a", 0.4449, 0, 0.3077], ["O", "2a", 0.5554, 0, 0.6885], ["O", "2a", 0.5615, 0, 0.1905], ["O", "2a", 0.6921, 0, 0.059], ["O", "2a", 0.6931, 0, 0.5568], ["O", "2a", 0.8093, 0, 0.9424], ["O", "2a", 0.8129, 0, 0.4402], ["O", "2a", 0.9376, 0, 0.8103], ["O", "2a", 0.9432, 0, 0.3079], ["O", "4b", 0.0714, 0.2421, 0.9404], ["O", "4b", 0.0759, 0.2585, 0.4395], ["O", "4b", 0.1778, 0.2435, 0.8102], ["O", "4b", 0.1806, 0.2584, 0.3081], ["O", "4b", 0.32, 0.2345, 0.6877], ["O", "4b", 0.3238, 0.258, 0.1899], ["O", "4b", 0.4283, 0.2314, 0.56], ["O", "4b", 0.4286, 0.2576, 0.059]]}}, "values": {"formation_energy_eV_per_atom": -1.932, "energy_above_hull_meV_per_atom": 19, "band_gap_eV": 2.05, "gap_is_direct": true, "least_direct_gap_eV": 2.05, "density_g_per_cm3": 6.14, "volume_Å3_per_atom": 10.13, "magnetic_order": "antiferromagnetic", "kind_of_order_is_decided_in_this_method": true, "net_moment_μB_per_formula_unit": 0.0, "dimensions_of_bonding": 3, "is_polar": true, "nearest_neighbours_Å": {"Ga–O": 1.85, "Ni–O": 1.96}, "neighbours": {"Ni1, Ni3, Ni4, Ni5, Ni6, Ni7 and Ni8": "6 O at 2.03 to 2.08 Å [NiO₆ octahedron, angles 84 to 97°]", "Ni2": "4 O (2 at 1.96 and 2 at 1.98 Å) [NiO₄ tetrahedron, angles 107 to 116°]", "Ga1, Ga2, Ga4, Ga5, Ga6 and Ga8": "4 O at 1.86 to 1.93 Å [GaO₄ tetrahedron]", "Ga3, Ga9, Ga10, Ga11 and Ga12": "6 O at 1.93 to 2.06 Å [GaO₆ octahedron, angles 84 to 96°]", "Ga7": "4 O (2 at 1.85, 1 at 1.87 and 1 at 1.88 Å) [GaO₄ tetrahedron]", "O1 and O23": "2 Ga at 1.93 to 1.94 Å and 2 Ni at 1.96 to 2.05 Å", "O2, O3, O4, O5, O6, O7, O8, O10, O11, O12, O13, O14, O15, O16 and O21": "3 Ga at 1.86 to 2.03 Å and 1 Ni at 1.98 to 2.08 Å", "O9": "4 Ga (1 at 1.93, 1 at 2.03 and 2 at 2.06 Å)", "O17, O18, O19, O20, O22 and O24": "2 Ga at 1.85 to 1.96 Å and 2 Ni at 2.04 to 2.05 Å"}, "shortest_distances_of_other_pairs_Å": {"Ni–Ga": 2.89, "Ga–Ga": 2.89, "Ni–Ni": 2.9}, "lowest_mixture_of_other_formulas": [{"formula": "Ga2O3", "space_group": "C2/m", "share_of_atoms": 0.714, "formation_energy_eV_per_atom": -2.176, "structure_is_from": "the Materials Project"}, {"formula": "NiO", "space_group": "Fm-3m", "share_of_atoms": 0.286, "formation_energy_eV_per_atom": -1.234, "structure_is_from": "the Materials Project"}], "energy_above_that_mixture_meV_per_atom": -25}, "measured": ["Measured on NiGa2O4 (alloy, Fd-3m): band gap 3.8 eV (film, spectroscopic ellipsometry)."], "notes_on_the_results": {"notes": ["Through its 4 to 6 O, each Ni shares edges with 0 to 2 Ni and 0 to 5 Ga, and corners with 0 to 3 Ni (Ni–O–Ni 115 to 120°) and 4 to 9 Ga. Through its 4 to 6 O, each Ga shares edges with 0 to 4 Ni and 0 to 4 Ga, and corners with 0 to 6 Ni and 3 to 9 Ga (Ga–O–Ga 121 to 125°).", "The crystal lies 19 meV per atom above another structure of this formula, one from OQMD in space group P4_122. That structure has a formation energy of −1.951 eV per atom and 10.1 Å³ per atom, and is listed with 28 atoms in its primitive cell. On its own mesh of k-points, that structure's gap is 2.3 eV in r²SCAN+U (a full calculation may find another magnetic order, and a gap that differs by about 1 eV).", "Occupations of the d shells' natural orbitals, out of 1 for each spin, with U = 2.4 eV on Ni: Ni1, majority 1.00 × 3, 0.99 × 2 and minority 1.00 × 2, 0.99, 0.15 × 2; Ni2, majority 1.00 × 2, 0.99 × 3 and minority 1.00 × 2, 0.99, 0.12, 0.11; Ni3, majority 1.00 × 3, 0.99 × 2 and minority 1.00 × 2, 0.99, 0.15 × 2; Ni4, majority 1.00 × 4, 0.99 and minority 1.00 × 2, 0.99, 0.15 × 2. Other sites are left out.", "The electrons with a U may settle in several states, and this is the lowest that a search found in this cell."]}, "run_times": {"relaxation_and_ground_state": ["The learned potential PET-OMat, first guess at the structure, which DFT may not use (56 atoms): 16 s on 4 vCPUs (AMD EPYC).", "r²SCAN+U single point, 56 runs (spin-polarised): from 17 s (56 atoms, 12 k-points, light settings) to 9.0 min (112 atoms, 48 k-points) on 16 vCPUs, summing to 62 min.", "r²SCAN+U single point (56 atoms, 12 k-points, light settings): 34 s on 4 vCPUs (AMD EPYC).", "r²SCAN+U search for the lowest filling of the orbitals, 2 runs (spin-polarised, light settings): 2.7 min (112 atoms, 6 k-points) and 4.5 min (56 atoms, 9 k-points) on 16 vCPUs (AMD EPYC).", "r²SCAN+U relaxation (56 atoms, 16 k-points, spin-polarised, 6 steps): 65 s on 16 vCPUs (AMD EPYC).", "r²SCAN+U single point with band energies, 2 runs (112 atoms, 48 k-points, spin-polarised): 3.5 min (bands at 5 k-points) and 7.2 min (bands at 43 k-points) on 16 vCPUs (AMD EPYC).", "Together these used 22 vCPU-hours."]}}